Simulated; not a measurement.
{"series": "A metal's adatom takes a ligand from the terrace and desorbs (the metal and its face: Rh on Rh(111); the atoms of that element that it already has: 2; its other ligands, which are O atoms: 0; the atoms of that element on the cell's terrace: 4)", "what_changes": "the element that it takes", "about": "These values are gathered from the members' own records, and the series may have further members that aren't given here. A pair of members is compared in the methods that have both. The methods disagree on it if two put it in opposite orders, each by more than any stated margin, and it's otherwise too close to tell if one is within that margin. Signs are counted likewise. A percentage is null where the mean size is within the margin. Agreement between methods doesn't show that they're right.", "quantities": [{"quantity": "the barrier to the ligand's uptake, from the lowest earlier minimum, in eV", "methods_and_checks": ["Plane-wave PAW DFT on slabs in the DFT code, with no zero-point terms. A learned potential proposed the structures, r²SCAN+rVV10 converged them, and any other method is a single point on those. This sort of step hasn't been checked against measurements. In a related check of 14 measured bonds of H, O, Cl and I atoms to metals, r²SCAN+rVV10 overbound by a mean 12% (28% in the four with a halogen), where RPBE erred by 5%. The methods' agreement is therefore also counted without them. Each member's path starts from just one arrangement. So a difference of several tenths of an eV, or as much as a barrier itself, may only reflect the side from which the ligand comes, or a missed path."], "members": [{"member": "F", "note": "Its own record lists a doubt. Its path ends 0.20 eV above the lowest adsorbed product found.", "r²SCAN+rVV10": 0.37, "rev-vdW-DF2": 0.4, "RPBE": 0.42}, {"member": "Cl", "note": "Its own record lists a doubt.", "r²SCAN+rVV10": 0.2, "rev-vdW-DF2": 0.15, "RPBE": 0.22}, {"member": "Br", "note": "Its own record lists a doubt. Its path ends 0.24 eV above the lowest adsorbed product found.", "r²SCAN+rVV10": 0.2, "rev-vdW-DF2": 0.16, "RPBE": 0.17}], "agreement": {"margin": 0.03, "rev-vdW-DF2 against r²SCAN+rVV10": {"on_each_member's_sign": {"agree": 3, "disagree": 0}, "on_each_pair's_order": {"agree": 2, "disagree": 0, "too_close_to_tell": 1}, "mean_difference": -0.02, "mean_absolute_difference_as_percent_of_the_mean_size": 15.6, "mean_absolute_difference_in_changes_between_members_as_percent_of_their_mean_size": 47.1}, "RPBE against r²SCAN+rVV10": {"on_each_member's_sign": {"agree": 3, "disagree": 0}, "on_each_pair's_order": {"agree": 2, "disagree": 0, "too_close_to_tell": 1}, "mean_difference": 0.0133, "mean_absolute_difference_as_percent_of_the_mean_size": 13.0, "mean_absolute_difference_in_changes_between_members_as_percent_of_their_mean_size": 47.1}}}, {"quantity": "the reaction energy of the ligand's uptake, to the lowest adsorbed product found, in eV", "methods_and_checks": ["Plane-wave PAW DFT on slabs in the DFT code, with no zero-point terms. A learned potential proposed the structures, r²SCAN+rVV10 converged them, and any other method is a single point on those. This sort of step hasn't been checked against measurements. In a related check of 14 measured bonds of H, O, Cl and I atoms to metals, r²SCAN+rVV10 overbound by a mean 12% (28% in the four with a halogen), where RPBE erred by 5%. The methods' agreement is therefore also counted without them."], "members": [{"member": "F", "note": "Its own record lists a doubt.", "r²SCAN+rVV10": 0.08, "rev-vdW-DF2": 0.02, "RPBE": -0.11}, {"member": "Cl", "note": "Its own record lists a doubt.", "r²SCAN+rVV10": 0.0, "rev-vdW-DF2": -0.03, "RPBE": -0.01}, {"member": "Br", "note": "Its own record lists a doubt.", "r²SCAN+rVV10": -0.14, "rev-vdW-DF2": -0.19, "RPBE": -0.18}], "agreement": {"margin": 0.03, "rev-vdW-DF2 against r²SCAN+rVV10": {"on_each_member's_sign": {"agree": 1, "disagree": 0, "too_close_to_tell": 2}, "on_each_pair's_order": {"agree": 3, "disagree": 0}, "mean_difference": -0.0467, "mean_absolute_difference_as_percent_of_the_mean_size": 63.6, "mean_absolute_difference_in_changes_between_members_as_percent_of_their_mean_size": 13.6}, "RPBE against r²SCAN+rVV10": {"on_each_member's_sign": {"agree": 1, "disagree": 1, "too_close_to_tell": 1}, "on_each_pair's_order": {"agree": 2, "disagree": 1}, "mean_difference": -0.08, "mean_absolute_difference_as_percent_of_the_mean_size": 109.1, "mean_absolute_difference_in_changes_between_members_as_percent_of_their_mean_size": 81.8}}}, {"quantity": "the desorption energy of the lowest adsorbed product found, in eV", "methods_and_checks": ["Plane-wave PAW DFT on slabs in the DFT code, with no zero-point terms. A learned potential proposed the structures, r²SCAN+rVV10 converged them, and any other method is a single point on those. This sort of step hasn't been checked against measurements. In a related check of 14 measured bonds of H, O, Cl and I atoms to metals, r²SCAN+rVV10 overbound by a mean 12% (28% in the four with a halogen), where RPBE erred by 5%. The methods' agreement is therefore also counted without them."], "members": [{"member": "F", "note": "Its own record lists a doubt.", "r²SCAN+rVV10": 3.87, "rev-vdW-DF2": 3.59, "RPBE": 2.29}, {"member": "Cl", "note": "Its own record lists a doubt.", "r²SCAN+rVV10": 5.16, "rev-vdW-DF2": 4.84, "RPBE": 2.77}, {"member": "Br", "note": "Its own record lists a doubt.", "r²SCAN+rVV10": 5.53, "rev-vdW-DF2": 5.18, "RPBE": 2.89}], "agreement": {"margin": 0.03, "all methods but RPBE": {"on_each_member's_sign": {"agree": 3, "disagree": 0}, "on_each_pair's_order": {"agree": 3, "disagree": 0}}, "all methods": {"on_each_member's_sign": {"agree": 3, "disagree": 0}, "on_each_pair's_order": {"agree": 3, "disagree": 0}}, "rev-vdW-DF2 against r²SCAN+rVV10": {"on_each_member's_sign": {"agree": 3, "disagree": 0}, "on_each_pair's_order": {"agree": 3, "disagree": 0}, "mean_difference": -0.317, "mean_absolute_difference_as_percent_of_the_mean_size": 6.5, "mean_absolute_difference_in_changes_between_members_as_percent_of_their_mean_size": 4.2}, "RPBE against r²SCAN+rVV10": {"on_each_member's_sign": {"agree": 3, "disagree": 0}, "on_each_pair's_order": {"agree": 3, "disagree": 0}, "mean_difference": -2.2, "mean_absolute_difference_as_percent_of_the_mean_size": 45.4, "mean_absolute_difference_in_changes_between_members_as_percent_of_their_mean_size": 63.9}}}, {"quantity": "the reaction energy, to the product in the gas, in eV", "methods_and_checks": ["Plane-wave PAW DFT on slabs in the DFT code, with no zero-point terms. A learned potential proposed the structures, r²SCAN+rVV10 converged them, and any other method is a single point on those. This sort of step hasn't been checked against measurements. In a related check of 14 measured bonds of H, O, Cl and I atoms to metals, r²SCAN+rVV10 overbound by a mean 12% (28% in the four with a halogen), where RPBE erred by 5%. The methods' agreement is therefore also counted without them."], "members": [{"member": "F", "note": "Its own record lists a doubt.", "r²SCAN+rVV10": 3.94, "rev-vdW-DF2": 3.6, "RPBE": 2.19}, {"member": "Cl", "note": "Its own record lists a doubt.", "r²SCAN+rVV10": 5.16, "rev-vdW-DF2": 4.81, "RPBE": 2.76}, {"member": "Br", "note": "Its own record lists a doubt.", "r²SCAN+rVV10": 5.4, "rev-vdW-DF2": 4.99, "RPBE": 2.71}], "agreement": {"margin": 0.03, "all methods but RPBE": {"on_each_member's_sign": {"agree": 3, "disagree": 0}, "on_each_pair's_order": {"agree": 3, "disagree": 0}}, "all methods": {"on_each_member's_sign": {"agree": 3, "disagree": 0}, "on_each_pair's_order": {"agree": 2, "disagree": 1}}, "rev-vdW-DF2 against r²SCAN+rVV10": {"on_each_member's_sign": {"agree": 3, "disagree": 0}, "on_each_pair's_order": {"agree": 3, "disagree": 0}, "mean_difference": -0.367, "mean_absolute_difference_as_percent_of_the_mean_size": 7.6, "mean_absolute_difference_in_changes_between_members_as_percent_of_their_mean_size": 4.8}, "RPBE against r²SCAN+rVV10": {"on_each_member's_sign": {"agree": 3, "disagree": 0}, "on_each_pair's_order": {"agree": 2, "disagree": 1}, "mean_difference": -2.28, "mean_absolute_difference_as_percent_of_the_mean_size": 47.2, "mean_absolute_difference_in_changes_between_members_as_percent_of_their_mean_size": 64.4}}}]}